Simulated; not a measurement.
{"formula": "Rb2Sc(IO3)6", "space_group": "R-3", "property": "relaxed structure and formation energy", "method": {"name": "r²SCAN", "program": "our DFT code", "known_error": "On oxides and halides in our tests, it missed measured formation enthalpies by 0.07 eV per atom and volumes by 1% on average. Its competing phases and elements may have used any of our builds. Put on one zero, their energies agreed within 0.13 meV per atom in nine of ten, but about one magnetic run in fifty ended in another state."}, "notes": ["A learned potential took the relaxation's first steps, and DFT finished it. No distortion of lower symmetry was looked for, except any that an order of spins or orbitals brings, so the crystal may be unstable against one.", "The values with spin–orbit coupling rest on a further run, with no atom moved. All the others leave it out. In our tests on six compounds, our DFT code and VASP differed by 0.01 eV per atom on average in the coupling's effect on the formation energy.", "The hull is built from a list of measured and predicted phases of these elements, in the same method. Most of those were relaxed by a learned potential and then loosely by DFT, which in a few left the potential's cell as it was.", "In our tests the cohesive energies of 22 transition metals missed by 0.4 eV per atom on average, and a compound carries its elements' errors in proportion.", "The states at the Fermi level are averaged over about 0.1 eV.", "A label such as O1 counts that element's sites, in the structure's order.", "The formation energy is relative to bcc Rb, hcp Sc (ferromagnetic in r²SCAN, unlike the real metal; the moments lower that metal by about 40 meV per Sc atom), solid I₂ and O₂ molecules.", "Our list of phases has no other structure of this formula, so none was compared."], "caution": "Some of these results are doubtful; see the notes after them.", "structure": {"cell": {"a": 11.642, "c": 11.389}, "sites": [["Rb", "6c", 0, 0, 0.3339], ["Sc", "3a", 0, 0, 0], ["I", "18f", 0.0186, 0.4011, 0.7801], ["O", "18f", 0.0393, 0.5735, 0.3611], ["O", "18f", 0.0505, 0.1584, 0.1139], ["O", "18f", 0.0685, 0.5478, 0.1215]], "relaxed_in": "r²SCAN", "before_relaxation": {"source": "a guess, made by putting other elements into another crystal's structure, and relaxing or resizing it with learned potentials", "space_group": "R-3", "cell": {"a": 11.589, "c": 11.446}, "sites": [["Rb", "6c", 0, 0, 0.3311], ["Sc", "3a", 0, 0, 0], ["I", "18f", 0.0164, 0.4022, 0.7817], ["O", "18f", 0.0433, 0.575, 0.3603], ["O", "18f", 0.0574, 0.1601, 0.1137], ["O", "18f", 0.0719, 0.5451, 0.1201]]}}, "values": {"formation_energy_eV_per_atom": -0.865, "energy_above_hull_meV_per_atom": 29, "cohesive_energy_eV_per_atom": 3.24, "band_gap_eV": 0.0, "states_at_fermi_level_per_eV_per_atom": 0.35, "unenhanced_sommerfeld_coefficient_mJ_per_K2_per_mol_of_atoms": 0.83, "density_g_per_cm3": 4.71, "volume_Å3_per_atom": 16.5, "magnetic_order": "none", "formation_energy_with_spin_orbit_eV_per_atom": -0.851, "band_gap_with_spin_orbit_eV": 0.0, "states_at_fermi_level_with_spin_orbit_per_eV_per_atom": 0.35, "dimensions_of_bonding": 3, "is_polar": false, "nearest_neighbours_Å": {"I–O": 1.8, "Sc–O": 2.08, "Rb–O": 2.99}, "neighbours": {"Rb": "9 O (3 at 2.99, 3 at 3.01 and 3 at 3.05 Å) [3 more O at 3.60 Å]", "Sc": "6 O at 2.08 Å [ScO₆ octahedron, angles 85 to 95°]", "I": "3 O (1 at 1.80, 1 at 1.82 and 1 at 1.83 Å) [IO₃ trigonal pyramid]", "O1": "1 I at 1.82 Å and 1 Rb at 3.05 Å", "O2": "1 I at 1.83 Å, 1 Sc at 2.08 Å (I–O–Sc 138°) and 1 Rb at 2.99 Å", "O3": "1 I at 1.80 Å and 1 Rb at 3.01 Å"}, "shortest_distances_of_other_pairs_Å": {"Rb–Rb": 3.78, "Rb–Sc": 3.8}, "lowest_mixture_of_other_formulas": [{"formula": "Rb3Sc(IO3)6", "space_group": "P-1", "share_of_atoms": 0.691, "formation_energy_eV_per_atom": -1.018, "structure_is_by_analogy": true}, {"formula": "Sc(IO3)3", "space_group": "R-3", "share_of_atoms": 0.161, "formation_energy_eV_per_atom": -1.002, "structure_is_from": "the Materials Project"}, {"formula": "I2O5", "space_group": "P2_1/c", "share_of_atoms": 0.13, "formation_energy_eV_per_atom": -0.221, "structure_is_from": "the Materials Project"}, {"formula": "O2", "space_group": "C2/m", "share_of_atoms": 0.018, "formation_energy_eV_per_atom": -0.028, "structure_is_from": "the Materials Project"}], "energy_above_that_mixture_meV_per_atom": 29}, "notes_on_the_results": {"notes": ["Through its 6 O, Sc shares corners with 6 I. Through its 3 O, I shares a corner with 1 Sc. That count leaves out Rb.", "The relaxed crystal is itself among the listed phases, one built by analogy with a form of Rb₂TiI₆O₁₈.", "No lower state came from starting with parallel spins. The relaxation ended with a net 0.27 μB in its cell of 27 atoms, which counts as only a trace, so the final run had no spin.", "Its Fermi level lies about 0.1 eV below a gap of about 3.9 eV, with 1 hole between them for every 27 atoms. A functional without exact exchange, or a high symmetry, can spread out a carrier that the real crystal traps."]}, "run_times": {"relaxation_and_ground_state": ["The learned potential PET-MAD, first guess at the structure, which DFT may not use (27 atoms): 16 s on 4 vCPUs (AMD EPYC).", "Our DFT code, r²SCAN single point, 2 runs (27 atoms): 22 s (54 k-points, light settings) and 37 s (3×3×3 k-mesh, spin-polarised) on 4 vCPUs (Intel Xeon).", "Our DFT code, r²SCAN single point, 4 runs (27 atoms): from 7 s (54 k-points, spin-polarised, light settings) to 33 s (250 k-points, spin-polarised) on 16 vCPUs, summing to 88 s.", "Our DFT code, r²SCAN relaxation, 2 runs (27 atoms, 100 k-points, spin-polarised, 7 steps): 63 s to 1.7 min each on 16 vCPUs (Intel Xeon).", "Our DFT code, r²SCAN single point with band energies (27 atoms, 5×5×5 k-mesh, bands at 108 k-points): 45 s on 16 vCPUs (Intel Xeon).", "Our DFT code, r²SCAN single point with density of states (27 atoms, 54 k-points, 432-point k-mesh for the density of states): 33 s on 16 vCPUs (Intel Xeon).", "Our DFT code, r²SCAN+SOC single point with density of states (27 atoms, 54 k-points, 432-point k-mesh for the density of states): 82 s on 16 vCPUs (Intel Xeon).", "Together these used 1.9 vCPU-hours."]}}